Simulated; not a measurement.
{"formula": "C4H4CuN2O4Re", "space_group": "P2_1/c", "property": "refractive index and optical absorption", "method": {"name": "r²SCAN+rVV10 by independent particles, moved to HSE06's gap, without excitons, local fields, phonons or spin–orbit coupling", "program": "dft", "known_error": "In our tests on 54 crystals with direct gaps over 1.2 eV, it missed the refractive index measured below the gap by 3% on average, while Abbe numbers were about a quarter too high, and absorption near the edge was often only half the measured."}, "notes": ["Local fields would lower the index and the absorption most for light polarised perpendicular to its layers. In our tests on four layered semiconductors, that index less the one within the layers was 0.2 to 0.6 too high, so a large birefringence may be half the real one, and a small one many times too small or of the wrong sign. If p, d or f levels of Re form a band edge, spin–orbit coupling mixes them, which can brighten a weak or forbidden transition, though not one that parity forbids, and can shrink the spread between polarisations.", "The onsets share the error of HSE06's gap. In our tests on 25 oxides of early transition metals to which it gave 2 to 4 eV, HSE06 missed the measured gap, mostly an edge of absorption, by 0.4 eV on average, and was usually too wide.", "Coordinates of k are in the reciprocal axes of the conventional cell.", "The remaining notes are on the crystal's structure and ground state.", "r²SCAN binds monovalent Cu in oxides too weakly against divalent Cu and the metal, by about 0.1 eV for each Cu atom in our test against measurement. So it makes Cu₂O unstable against CuO and Cu, though the real one is stable.", "r²SCAN+rVV10 puts Cu's and Ag's filled d levels too high, so such a compound's gap is typically 0.6 to 1.1 eV too narrow, and can close."], "values": {"refractive_index_at_long_wavelengths": 2.0, "electronic_permittivity": 4.02, "refractive_index_at_589_nm": 2.16, "refractive_index_at_589_nm_by_polarisation": {"at 11° from c": 1.99, "along b": 2.05, "at 47° from a": 2.43}, "birefringence_at_long_wavelengths": 0.27, "birefringence_at_589_nm": 0.437, "abbe_number": null, "onset_of_direct_absorption_at_1_per_μm_eV": 2.48, "onset_above_band_gap_eV": 0.18, "onset_of_direct_absorption_at_10_per_μm_eV": 2.75, "direct_absorption_at_589_nm_per_μm": 0, "efficiency_of_an_ideal_solar_cell_0.5_μm_thick_by_direct_absorption_percent": 12.7}, "structure": {"cell": {"a": 7.785, "b": 11.88, "c": 9.836, "beta": 125.77}, "sites": [["Cu", "4e", 0.0074, 0.0333, 0.1681], ["Re", "4e", 0.0859, 0.2488, 0.4516], ["C", "4e", 0.3484, 0.5753, 0.9563], ["C", "4e", 0.351, 0.0302, 0.8411], ["C", "4e", 0.4379, 0.5555, 0.5826], ["C", "4e", 0.4467, 0.0922, 0.4051], ["O", "4e", 0.0063, 0.6215, 0.527], ["O", "4e", 0.0627, 0.6378, 0.0584], ["O", "4e", 0.065, 0.2475, 0.7666], ["O", "4e", 0.3483, 0.2295, 0.6157], ["N", "4e", 0.2872, 0.5251, 0.4237], ["N", "4e", 0.2921, 0.0172, 0.3597], ["H", "4e", 0.2256, 0.6356, 0.923], ["H", "4e", 0.2307, 0.0538, 0.7125], ["H", "4e", 0.3879, 0.6008, 0.6494], ["H", "4e", 0.4048, 0.1669, 0.3288]], "relaxed_in": "r²SCAN+rVV10", "starting_structure": "a measured one from the Crystallography Open Database"}, "ground_state": {"method": "r²SCAN+rVV10", "program": "dft", "energy_above_hull_meV_per_atom": 218, "magnetic_order": "none"}, "notes_on_the_results": {"notes": ["Every transition is moved up by 1.09 eV, which makes the least direct gap 2.30 eV, as in HSE06. That is also its band gap.", "The transition across r²SCAN+rVV10's least direct gap, at the zone-boundary point k = (0.5, 0, 0), is weak: its Kane energy 2|p|²/m is 0.02 eV, as a mean over polarisations. No transition at that point up to 3.0 eV higher has a mean Kane energy of 1 eV.", "Some polarisation reaches 1 per μm at 2.35 eV, and at 2.75 eV all of them do, a spread of 0.40 eV. The first polarisation lies at 49° from c and the last along b, 90° apart.", "Up to 9 eV, the mean ε₂, smoothed by 0.1 eV, has 5 peaks, of which the lowest in energy and the most prominent are 1.9 at 2.8 eV, 4.7 at 3.5 eV, 6.7 at 6.6 eV and 2.7 at 7.1 eV.", "The mean index rises by 0.2287 from 656 to 486 nm, for an Abbe number of 5.1, which doesn't count, since the crystal absorbs at or near those wavelengths.", "Sunlight (AM1.5G) offers 9.0 mA/cm² above the band gap of 2.30 eV, of which a film 500 nm thick on a mirror, with no reflection at its front, absorbs 6.9. With only the radiative loss of a perfect absorber with that gap, a film's efficiency would be 12.7%.", "The remaining notes are on the crystal's structure and ground state.", "Its volume ends 6% smaller than in the measured structure from which it began. The calculation leaves out thermal and zero-point expansion."]}, "run_times": {"this_property": ["HSE06 single point with band energies (64 atoms, 20 k-points, bands at 7 k-points): 42 s on 32 vCPUs (AMD EPYC).", "r²SCAN+rVV10 single point with independent-particle optics (64 atoms, 24 k-points, 365 bands, k·p interpolation between the k-points): 80 s on 16 vCPUs (AMD EPYC).", "r²SCAN+rVV10 single point with independent-particle optics (64 atoms, 24 k-points, 1 k-point for the optics, 98 empty bands): 49 s on 16 vCPUs (AMD EPYC).", "Together these used 57 vCPU-minutes."]}}